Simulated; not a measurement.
{"material": "amorphous C₅₈Si₄₂ at 2.315 g/cm³", "family": "covalent amorphous films", "design": {"base": "Si", "second": "C", "second_percent": 58, "third": null, "third_percent": 0, "fourth": null, "fourth_percent": 0, "packing": 87}, "nominal_atomic_percent": {"C": 58.0, "Si": 42.0}, "method": "One cell of this glass, which learned potentials quenched from the melt and DFT then relaxed. One cell's values scatter about the glass's. Springs hindered gas molecules from forming while it was hot, and where there is Si they also hinder any O from bonding to C or H. The density is an input. So fast a quench leaves far more dangling bonds than a real film has, and the composition may really crystallise or unmix. VASP then calculated the cells in r²SCAN+rVV10 at one k-point, without spin. A cell counts as relaxed if no force is over 0.15 eV/Å. A learned potential proposes how the ions follow a strain or a field, and directions in which it slides are pinned. That can leave one cell's modulus a fifth too high. The moduli are Voigt's averages, an upper bound. Neighbours are counted within 0.4 Å of the sum of their covalent radii but not across four-membered rings, and their means are over the atoms other than hydrogen. The mean bond length averages each kind of bond's median, and leaves out bonds to hydrogen. The formation energy is from the elements' crystals and molecules, whose runs had their own cutoff and k-meshes, with no correction. The electrons' responses are plain r²SCAN's. The spectrum is of independent electrons on a finer mesh, with the empty bands raised by HSE06's shift. The index is at 633 nm, from ε∞ in a finite field, with that spectrum's dispersion. A defect's absorption can pull a cell's index below √ε∞.", "check_against_measurements": {"summary": "Against measurements on deposited films, at their measured densities, this method's mean error, and its root-mean-square error in a change, were: Young's modulus 15% high and 31% (9 cases, and 4 with no value); index 31% high and 76% (10 cases, and 7 with no value); dielectric constant κ 4% low and 23% (13 cases, and 1 with no value). Over amorphous materials of all sorts, they were 1% high and 2% for 50 bond lengths, and 1% high and 13% for 53 coordination numbers. The index did no better than predicting no change. No formation energy or thermal conductivity was compared.", "properties": {"Young's modulus": {"bar": "missed, with an error in a change of 31%, against a bar of 22% and 143% for predicting no change", "least_change_taken_as_resolved": "37%"}, "dielectric constant κ": {"bar": "missed, with an error in a change of 23%, against a bar of 15% and 40% for predicting no change", "least_change_taken_as_resolved": "27%"}, "mean bond length": {"bar": "missed, with an error in a change of 2.7% among films, against a bar of 2% and 22% for predicting no change", "least_change_taken_as_resolved": "4%"}, "mean coordination number": {"bar": "missed, with an error in a change of 13% (15% among films), against a bar of 10% and 69% for predicting no change", "least_change_taken_as_resolved": "17%"}}, "failed": {"refractive index": "an error in a change of 76%, against a bar of 3.5% and 18% for predicting no change"}}, "atoms_in_the_cell": {"C": 58, "Si": 42}, "density_g_per_cm3": 2.315, "youngs_modulus_gpa": 205.749, "mean_coordination": 3.72, "mean_bond_length_angstrom": 1.86, "formation_energy_ev_per_atom": 0.414, "pressure_gpa": -6.739, "static_dielectric_constant": 10.588, "refractive_index": 2.643, "bulk_modulus_gpa": 106.589, "shear_modulus_gpa": 87.309, "electronic_dielectric_constant": 7.504, "hse06_gap_between_levels_at_gamma_ev": 0.873, "failures": [], "structure_from_the_learned_potential": {"cubic_cell_side_angstrom": 11.041, "positions_angstrom": {"C": [[0.9, 7.945, 9.493], [8.353, 0.819, 7.249], [3.376, 7.383, 4.319], [6.761, 4.631, 8.26], [3.918, 4.258, 3.095], [0.378, 6.695, 10.322], [4.744, 4.253, 10.847], [10.713, 6.563, 6.657], [2.019, 3.131, 0.193], [8.194, 5.25, 5.573], [1.936, 1.854, 10.712], [2.669, 4.785, 8.93], [5.727, 5.603, 7.609], [2.384, 2.481, 7.781], [9.619, 0.591, 9.902], [5.011, 0.801, 2.361], [5.657, 3.732, 5.235], [3.262, 3.359, 8.478], [8.657, 2.693, 3.423], [9.189, 10.302, 10.605], [9.856, 9.15, 7.932], [2.915, 0.001, 5.917], [5.133, 1.116, 10.269], [6.575, 9.076, 6.301], [4.997, 1.549, 3.372], [9.767, 2.813, 6.314], [0.445, 0.814, 7.93], [3.159, 10.478, 8.807], [2.237, 8.143, 7.015], [8.582, 1.812, 10.219], [8.631, 10.356, 0.891], [7.66, 10.671, 4.196], [6.391, 3.159, 8.319], [8.091, 5.087, 8.692], [3.027, 5.125, 5.888], [8.383, 0.623, 1.413], [4.339, 6.548, 1.446], [6.029, 6.538, 4.156], [0.368, 6.388, 5.472], [5.581, 0.906, 6.37], [7.231, 8.152, 8.989], [6.753, 4.338, 2.244], [8.6, 2.119, 6.54], [6.893, 6.634, 0.3], [9.157, 4.499, 0.527], [2.969, 5.971, 0.88], [9.853, 7.06, 10.469], [7.218, 9.52, 3.543], [7.783, 7.091, 1.577], [6.038, 9.416, 0.592], [4.234, 7.445, 9.674], [10.954, 6.357, 2.209], [8.811, 5.681, 4.225], [8.269, 1.782, 0.627], [4.126, 8.456, 4.659], [5.268, 9.019, 7.174], [6.081, 0.272, 9.311], [10.88, 3.357, 9.178]], "Si": [[4.946, 10.706, 7.916], [3.803, 4.951, 7.453], [7.022, 9.75, 10.023], [7.406, 5.965, 3.052], [8.303, 3.382, 1.668], [1.076, 4.543, 9.903], [6.308, 5.403, 5.653], [3.444, 9.324, 6.121], [9.864, 11.026, 8.034], [4.874, 2.899, 9.575], [5.544, 7.526, 8.324], [7.094, 10.876, 5.993], [7.36, 1.538, 8.805], [6.406, 2.584, 6.463], [0.412, 8.004, 7.623], [5.595, 3.424, 3.388], [8.161, 8.318, 7.383], [4.056, 1.257, 5.278], [3.26, 0.445, 10.405], [7.557, 9.021, 1.771], [8.928, 6.076, 7.045], [8.367, 0.984, 3.209], [5.871, 5.191, 0.863], [0.337, 2.644, 7.479], [3.659, 5.695, 10.19], [10.161, 8.778, 9.808], [0.312, 1.542, 9.699], [1.18, 6.478, 0.994], [3.659, 3.732, 4.942], [2.695, 8.499, 8.891], [5.0, 10.997, 0.792], [6.073, 8.386, 4.579], [10.513, 6.092, 3.904], [5.263, 7.716, 0.269], [8.036, 6.647, 9.842], [3.303, 4.114, 1.215], [4.359, 6.176, 3.267], [2.235, 0.588, 7.502], [2.208, 6.737, 5.643], [8.958, 3.677, 4.899], [9.191, 3.765, 9.9], [9.459, 6.235, 1.064]]}}, "structure_relaxed_by_dft": {"cubic_cell_side_angstrom": 11.041, "positions_angstrom": {"C": [[0.925, 7.908, 9.512], [8.334, 0.863, 7.186], [3.315, 7.412, 4.287], [6.776, 4.644, 8.248], [3.92, 4.291, 3.051], [0.407, 6.618, 10.313], [4.777, 4.256, 10.864], [10.728, 6.52, 6.719], [2.025, 3.141, 0.192], [8.227, 5.149, 5.492], [1.924, 1.852, 10.746], [2.702, 4.684, 8.93], [5.743, 5.614, 7.598], [2.556, 2.306, 7.565], [9.552, 0.591, 9.915], [5.206, 0.825, 2.262], [5.592, 3.74, 5.231], [3.409, 3.326, 8.399], [8.704, 2.724, 3.434], [9.136, 10.282, 10.584], [9.857, 9.123, 7.916], [2.682, 10.943, 6.063], [5.193, 1.103, 10.258], [6.528, 9.145, 6.307], [5.455, 1.815, 2.934], [10.095, 2.717, 6.304], [0.405, 0.736, 8.05], [3.148, 10.385, 8.946], [2.254, 8.103, 7.066], [8.559, 1.806, 10.214], [8.645, 10.389, 0.896], [7.539, 10.743, 4.191], [6.399, 3.191, 8.305], [8.124, 5.083, 8.66], [3.066, 5.154, 5.862], [8.483, 0.654, 1.413], [4.379, 6.554, 1.436], [6.007, 6.582, 4.188], [0.372, 6.407, 5.519], [5.302, 0.92, 6.513], [7.24, 8.141, 8.949], [6.813, 4.444, 2.273], [8.908, 2.038, 6.444], [6.921, 6.658, 0.275], [9.224, 4.519, 0.525], [2.98, 5.992, 0.869], [9.855, 7.037, 10.428], [7.138, 9.582, 3.539], [7.78, 7.148, 1.548], [6.055, 9.411, 0.544], [4.254, 7.413, 9.667], [10.957, 6.491, 2.218], [8.789, 5.848, 4.229], [8.344, 1.831, 0.629], [4.067, 8.508, 4.621], [5.206, 9.014, 7.175], [6.123, 0.245, 9.269], [10.923, 3.31, 9.147]], "Si": [[4.878, 10.662, 7.998], [3.831, 4.904, 7.444], [7.065, 9.735, 9.987], [7.415, 6.075, 3.068], [8.347, 3.455, 1.713], [1.091, 4.511, 9.865], [6.32, 5.402, 5.63], [3.401, 9.304, 6.125], [9.802, 11.003, 8.05], [4.883, 2.886, 9.598], [5.543, 7.528, 8.303], [6.955, 10.981, 6.002], [7.377, 1.567, 8.754], [5.913, 2.614, 6.594], [0.421, 7.985, 7.647], [5.64, 3.551, 3.36], [8.142, 8.339, 7.331], [3.432, 1.536, 5.916], [3.258, 0.43, 10.484], [7.524, 9.062, 1.752], [8.902, 6.061, 6.973], [8.292, 1.051, 3.192], [5.891, 5.233, 0.876], [0.537, 2.523, 7.487], [3.664, 5.672, 10.176], [10.185, 8.763, 9.811], [0.254, 1.515, 9.769], [1.199, 6.531, 1.013], [3.601, 3.77, 4.847], [2.717, 8.437, 8.944], [5.026, 10.965, 0.743], [5.995, 8.443, 4.59], [10.485, 6.143, 3.92], [5.282, 7.716, 0.237], [8.061, 6.655, 9.813], [3.322, 4.141, 1.208], [4.333, 6.214, 3.272], [2.134, 0.382, 7.719], [2.22, 6.745, 5.672], [8.832, 3.379, 5.146], [9.239, 3.794, 9.87], [9.481, 6.29, 1.058]]}}, "run_times": ["melt and quenches on learned NEPs in LAMMPS, and an anneal on PET-MAD-S 1.6, 6 runs (100 atoms): 2,524 to 6,556 s each on 4 vCPUs (AMD EPYC, Intel Xeon).", "r²SCAN+rVV10 relaxation in VASP, 6 runs (100 atoms): 642 to 1,335 s each on 16 vCPUs (AMD EPYC).", "r²SCAN response to a field in VASP, 4 runs (100 atoms): 822 to 2,438 s each on 16 vCPUs (AMD EPYC, Intel Xeon).", "r²SCAN response to a field in VASP (again, by damped steps, as the Born charges had missed their sum rule), 3 runs (100 atoms): 4,367 to 6,163 s each on 16 vCPUs (AMD EPYC).", "r²SCAN+rVV10 force constants in VASP, 4 runs (100 atoms): 587 to 755 s each on 16 vCPUs (AMD EPYC).", "r²SCAN+rVV10 elastic constants in VASP, 6 runs (100 atoms): 860 to 1,352 s each on 16 vCPUs (AMD EPYC).", "HSE06 levels in VASP, 4 runs (100 atoms): 78 to 129 s each on 16 vCPUs (AMD EPYC).", "r²SCAN optical spectrum in VASP, 4 runs (100 atoms): 385 to 578 s each on 16 vCPUs (AMD EPYC)."]}